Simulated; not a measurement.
{"formula": "CaAl2O4", "space_group": "P2_1", "property": "effective masses", "method": {"name": "r²SCAN without spin–orbit coupling or phonons, as the bare bands' conductivity masses, averaged over each edge's carriers at 300 K", "program": "The DFT code and BoltzTraP2 26.3.1", "known_error": "We have no test on bands as narrow as its holes', whose masses depend strongly on the functional, and whose real carriers often hop as small polarons, while in our tests the electrons' masses of 12 semiconductors were 8% off HSE06's."}, "notes": ["A carrier's mass is the harmonic mean over directions.", "The distance to the next band is the least at one k-point, among the states within 0.1 eV of the edge.", "A density-of-states mass gives the effective density of states at 300 K, and can lie under the conductivity mass where a band isn't parabolic.", "Coordinates of k are in the reciprocal axes of the conventional cell.", "The remaining notes are on the crystal's structure and ground state.", "The gap in r²SCAN is typically 20 to 30% too narrow, by our tests."], "caution": "The crystal's structure or ground state is in some doubt; see the notes after the results.", "values": {"electron_mass_mₑ": 0.46, "electron_masses_by_direction_mₑ": {"along b": 0.44, "at 10° from [10−1]": 0.45, "at 17° from [101]": 0.48}, "electron_density_of_states_mass_mₑ": 0.45, "effective_density_of_conduction_states_at_300_K_per_cm3": 7.6e+18, "conduction_bottom_at": "Γ", "distance_to_the_next_conduction_band_eV": 1.84, "hole_mass_mₑ": 5.7, "hole_masses_by_direction_mₑ": {"at 19° from the normal to the ab plane": 3.5, "along b": 7.5, "at 19° from a": 9.9}, "hole_density_of_states_mass_mₑ": 4.7, "effective_density_of_valence_states_at_300_K_per_cm3": 2.6e+20, "valence_top_at": "zone-boundary point k = (0.5, 0, 0)", "distance_to_the_next_valence_band_eV": 0.0}, "structure": {"cell": {"a": 5.072, "b": 8.63, "c": 8.19, "beta": 94.89}, "sites": [["Ca", "2a", 0.2027, 0, 0.0306], ["Ca", "2a", 0.2625, 0.0062, 0.4693], ["Al", "2a", 0.1997, 0.6792, 0.3208], ["Al", "2a", 0.2105, 0.683, 0.7125], ["Al", "2a", 0.2857, 0.343, 0.8149], ["Al", "2a", 0.2817, 0.3528, 0.2034], ["O", "2a", 0.0591, 0.8145, 0.8369], ["O", "2a", 0.08, 0.4966, 0.7399], ["O", "2a", 0.0911, 0.1743, 0.8142], ["O", "2a", 0.0943, 0.7347, 0.5117], ["O", "2a", 0.3624, 0.5008, 0.3451], ["O", "2a", 0.3806, 0.4105, 0.0135], ["O", "2a", 0.4155, 0.8289, 0.2747], ["O", "2a", 0.4406, 0.1765, 0.2632]], "relaxed_in": "r²SCAN", "starting_structure": "a guess, made by putting other elements into another crystal's structure, and relaxing or resizing it with learned potentials"}, "ground_state": {"method": "r²SCAN", "program": "dft", "energy_above_hull_meV_per_atom": 15, "magnetic_order": "none"}, "notes_on_the_results": {"notes": ["The remaining notes are on the crystal's structure and ground state.", "The crystal lies 15 meV per atom above another structure of this formula, one from the Materials Project in space group P2_1/m."]}, "run_times": {"this_property": ["r²SCAN single point with band energies, 5 runs (28 atoms, 36 k-points): from 20 s (bands at 52 k-points) to 68 s (bands at 225 k-points) on 16 vCPUs (AMD EPYC), summing to 3.7 min.", "r²SCAN single point with band energies (28 atoms, 36 k-points, bands at 5 k-points): 24 s on 4 vCPUs (AMD EPYC).", "BoltzTraP2, band interpolation and Boltzmann transport (28 atoms, 8 bands, 379 irreducible k-points): 19 s on 4 vCPUs (AMD EPYC).", "Together these used 62 vCPU-minutes."]}}